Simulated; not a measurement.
{"formula": "Ag2Nb4O11", "space_group": "Cc", "property": "lattice thermal conductivity", "of": {"temperature_K": 600}, "method": {"name": "the phonons' Boltzmann equation with three-phonon, four-phonon and isotope scattering, and wave-like tunnelling between branches, on forces from r²SCAN", "program": "The DFT code, phono3py 4.13 and FourPhonon 1.3, with our own scripts for the force constants", "known_error": "In our tests near 300 K, some in PBEsol, crystals that were too anharmonic for this method or had imaginary modes came out at 0.3 to 4 times the measured value."}, "notes": ["An element's sites are numbered in the order in which the structure lists them.", "Wavevectors q are in the reciprocal axes of the conventional cell.", "The remaining notes are on the crystal's structure and ground state.", "r²SCAN puts Cu's and Ag's filled d levels too high, so such a compound's gap is typically 0.8 to 1.5 eV too narrow, and can close."], "caution": "Some of these results are doubtful; see the notes after them.", "structure": {"cell": {"a": 11.048, "b": 6.106, "c": 12.822, "beta": 105.65}, "sites": [["Ag", "4a", 0, 0.2367, 0], ["Ag", "4a", 0.1588, 0.261, 0.4807], ["Nb", "4a", 0.0746, 0.3765, 0.7466], ["Nb", "4a", 0.2464, 0.0732, 0.2343], ["Nb", "4a", 0.3349, 0.2384, 0.9938], ["Nb", "4a", 0.3915, 0.4244, 0.7357], ["O", "4a", -0.0094, 0.3656, 0.5728], ["O", "4a", 0.0692, 0.019, 0.7362], ["O", "4a", 0.1474, 0.3645, 0.8943], ["O", "4a", 0.1831, 0.3617, 0.231], ["O", "4a", 0.2315, 0.087, 0.0744], ["O", "4a", 0.2259, 0.2558, 0.7044], ["O", "4a", 0.3022, 0.0071, 0.3871], ["O", "4a", 0.3385, 0.4896, 0.5774], ["O", "4a", 0.4087, 0.2452, 0.2587], ["O", "4a", 0.3999, 0.4142, 0.8885], ["O", "4a", 0.4534, 0.1353, 0.7358]], "relaxed_in": "r²SCAN", "starting_structure": "a measured one from the Crystallography Open Database"}, "values": {"conductivity_W_per_m_K": null}, "ground_state": {"method": "r²SCAN", "program": "dft", "energy_above_hull_meV_per_atom": 4, "magnetic_order": "none"}, "notes_on_the_results": {"notes": ["The conductivity isn't settled, since at 600 K the calculated widths of its phonons are on average 14.2% of their frequencies, and we trust this perturbation theory only up to 8%. The fitted force constants give no imaginary phonon.", "The solution itself came to 1.42 W/(m K), as a mean over directions. That and the figures below may be far off, and count as no values. In our tests, crystals that were too anharmonic mostly came out at 0.4 to 0.9 times their measured conductivities, but CuI at 4 times. The force constants were fitted to the forces in 142 randomly displaced supercells, with Born charges found by perturbation theory with r²SCAN.", "By direction, the solution came to 1.22 W/(m K) along a, 1.50 along b and 1.58 along c, and its principal values are 1.19, 1.50 and 1.58. The lowest lies 1° from the normal to b and c.", "The heat capacity is 3.14 MJ/(m³ K). In displacements as large as classical thermal motion's, the cubic forces are 20% of the harmonic ones. The strongest bonds set that figure, which says little of a loosely held atom. Over all the modes, most of which carry little heat, the phonons' widths are on average 14.2% of their frequencies. Four-phonon collisions make 23% of the scattering of those that carry the heat.", "Half of the heat is carried by phonons below 111 cm⁻¹, and nine tenths below 573, in a spectrum that reaches 883. Half is carried by free paths of over 0.43 nm, in modes that hold 4.7% of the heat capacity. Half is carried by phonons that are faster than 1.8 km/s, and half by those that live longer than 0.23 ps. These medians follow whichever modes still carry the heat, so more scattering can raise them.", "By frequency, in steps of 100 cm⁻¹ from zero, the shares of the heat are 44, 23, 10, 6, 3, 4 and 5%, with 4% above 700. By branch, counted from the lowest at each wavevector, the first 6 carry 13, 10, 1, 1, 0 and 0%, and the other 96 together 75%.", "These are the 8 modes with the largest shares of the heat on this mesh of 126 wavevectors, each with its number of equivalent wavevectors, its frequency, speed and lifetime, and their joint share: branch 2 at q = (0, 0, 1/3), ×2, 26 cm⁻¹, 2.5 km/s, 2.6 ps, 2.3%; branch 1 at q = (1/3, 0, 0), ×2, 25 cm⁻¹, 2.4 km/s, 2.6 ps, 2.2%; branch 2 at q = (1/3, 0, 0), ×2, 25 cm⁻¹, 2.0 km/s, 3.4 ps, 2.1%; branch 1 at q = (0, 1/7, 0), ×2, 17 cm⁻¹, 2.0 km/s, 4.8 ps, 2.0%; branch 1 at q = (0, 0, 1/3), ×2, 22 cm⁻¹, 2.2 km/s, 2.7 ps, 1.9%; branch 2 at q = (0, 1/7, 0), ×2, 24 cm⁻¹, 2.8 km/s, 2.1 ps, 1.8%; branch 1 at q = (0, 1/7, 1/3), ×4, 27 cm⁻¹, 2.0 km/s, 2.0 ps, 1.8%; branch 1 at q = (1/3, 0, −1/3), ×2, 31 cm⁻¹, 2.4 km/s, 1.9 ps, 1.6%. The modes nearest Γ also stand for the longer waves that the mesh misses, so their shares, and those of the lowest frequencies, depend on the mesh. The four-phonon rates are sampled at random, so the lifetime and share of a mode that is scattered mostly that way can be far off.", "It would be 6% higher without four-phonon scattering, the same with one isotope of each element, and the same by relaxation times, which treat every collision as resisting the flow. Tunnelling between modes gives 85% of it, or 1.2 W/(m K), which is left out of the shares of the heat above. In grains of 100 nm, whose walls scatter every phonon, it is 1.42 W/(m K), or 100% as much. That includes 1.2 W/(m K) of tunnelling, which was calculated again with the walls' scattering added to the modes' widths. Of the heat in those grains, tunnelling aside, half is carried below 115 cm⁻¹ and nine tenths below 579, and the lowest three branches carry 23%. With tunnelling, the conductivity within such a grain is 1.22 W/(m K) along a, 1.49 along b and 1.58 along c. Tunnelling isn't calculated again for the mean values without four-phonon scattering and with one isotope of each element, but is held at 1.2 W/(m K).", "By the fitted force constants, the lowest optical mode at Γ is 40 cm⁻¹, moving the atoms mostly along a, with 68% of its kinetic energy on Ag (48% on Ag2 and 20% on Ag1) and 25% on Nb (11% on Nb3); and the lowest mode of the waves that double the cell, at q = (0, 0, 1/2), is 31 cm⁻¹, moving the atoms mostly along a, with 51% of its kinetic energy on Ag (26% on Ag1 and 25% on Ag2), 34% on Nb and 14% on O. Under 40 cm⁻¹ the fit can be off by tens of cm⁻¹, and can hide a weak instability. A mode can be low because its atoms are heavy, so these shares needn't show which atom is held most loosely.", "At 600 K its phonons are strongly damped. Heat then also shifts their frequencies, which is left out, and can change the value by a third or more.", "A separate calculation of its harmonic spectrum, by frozen waves, found no imaginary mode at its own wavevectors."]}, "run_times": {"this_property": ["Drawing of randomly displaced supercells: 7 s on 4 vCPUs (AMD EPYC).", "r²SCAN single point, 146 runs: from 5 s (102 atoms, 2 k-points) to 79 s (170 atoms, 6 k-points) on 16 vCPUs, summing to 51 min.", "r²SCAN DFPT permittivity and Born charges with their ground state (34 atoms, 48 k-points, further k-points of its own for the field's response): 84 s on 16 vCPUs (Intel Xeon).", "phono3py and FourPhonon, phonon Boltzmann transport with three-phonon scattering and randomly sampled four-phonon processes, after a fit of force constants to given forces (34 atoms, 126 three-phonon q-points): 28 min on 32 vCPUs (Intel Xeon).", "Together these used 29 vCPU-hours."]}}